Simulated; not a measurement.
{"formula": "CsMn2SnCl8", "space_group": "P-3", "property": "refractive index and optical absorption", "method": {"name": "r²SCAN+U+rVV10 by independent particles, moved to HSE06's gap, without excitons, local fields, phonons or spin–orbit coupling", "program": "dft", "known_error": "We have no test on magnets, and in our tests on 54 other crystals with direct gaps over 1.2 eV, it missed the refractive index measured below the gap by 3% on average."}, "notes": ["In a magnet one shift for all transitions is crude, and those within an ion's own shell, which colour many such crystals, are missing.", "HSE06 can hold up moments and open a false gap in a compound that is really a metal, as many with one d electron or a mixed valence are.", "The onsets share the error of HSE06's gap. We have no test on such magnets, and in our tests on 44 magnetic insulators of 3d metals HSE06 missed the measured gap by 0.7 eV on average.", "The remaining notes are on the crystal's structure and ground state.", "In our tests on five chlorides and bromides, the gap in r²SCAN with a U was up to 1.5 eV too narrow.", "r²SCAN+U+rVV10 can choose the wrong magnetic order, or give one to a crystal that really has none."], "caution": "Some of these results are doubtful; see the notes after them.", "structure": {"cell": {"a": 6.435, "c": 9.317}, "sites": [["Cs", "1a", 0, 0, 0], ["Mn", "2d", "1/3", "2/3", 0.251], ["Sn", "1b", 0, 0, 0.5], ["Cl", "2d", "1/3", "2/3", 0.0057], ["Cl", "6g", -0.0203, 0.3167, 0.3328]], "relaxed_in": "r²SCAN+U+rVV10 (U = 1.7 eV on Mn)", "starting_structure": "a calculated one from the Alexandria database"}, "values": {"refractive_index_at_long_wavelengths": 1.91, "electronic_permittivity": 3.63, "refractive_index_at_589_nm": 2.12, "refractive_index_at_589_nm_by_polarisation": {"across c": 2.09, "along c": 2.17}, "birefringence_at_long_wavelengths": 0.037, "birefringence_at_589_nm": 0.082, "abbe_number": null, "onset_of_direct_absorption_at_1_per_μm_eV": 2.17, "onset_above_band_gap_eV": 1.25, "onset_of_direct_absorption_at_10_per_μm_eV": 2.57, "direct_absorption_at_589_nm_per_μm": 0.43, "efficiency_of_an_ideal_solar_cell_0.5_μm_thick_by_direct_absorption_percent": 6.2}, "ground_state": {"method": "r²SCAN+U+rVV10", "program": "dft", "energy_above_hull_meV_per_atom": 133, "magnetic_order": "ferromagnetic", "kind_of_order_is_decided_in_this_method": false}, "notes_on_the_results": {"notes": ["Every transition is moved up by 0.70 eV, which makes the least direct gap 2.09 eV, as in HSE06. The band gap in HSE06 is 0.93 eV, and without a phonon or the flip of a spin nothing is absorbed between the two.", "The transition across r²SCAN+U+rVV10's least direct gap, at Γ, is weak: its Kane energy 2|p|²/m is 0.54 eV, as a mean over polarisations (0.81 across c and 0.00 along c). That is summed over the 2 transitions within about 0.03 eV of the lowest. The first transition at that point whose mean Kane energy is 1 eV or more lies 0.16 eV higher.", "Some polarisation reaches 1 per μm at 2.13 eV, and at 2.23 eV all of them do, a spread of 0.11 eV. By axis, it is first reached at 2.13 eV across c and 2.23 eV along c.", "Up to 9 eV, the mean ε₂, smoothed by 0.1 eV, has 6 peaks, of which the lowest in energy and the most prominent are 1.5 at 2.6 eV, 2.6 at 4.3 eV, 1.7 at 5.6 eV and 2.9 at 6.7 eV.", "Light of 589 nm lies above the direct gap, so the index there is the real part of a complex one, which we haven't tested and which can change fast with the wavelength. The mean index rises by 0.0941 from 656 to 486 nm, for an Abbe number of 11.9, which doesn't count, since the crystal absorbs at or near those wavelengths.", "Sunlight (AM1.5G) offers 51.9 mA/cm² above the band gap of 0.93 eV, of which a film 500 nm thick on a mirror, with no reflection at its front, absorbs 11.3 by direct transitions. With only the radiative loss of a perfect absorber with that gap, a film's efficiency would be 6.2%.", "The remaining notes are on the crystal's structure and ground state.", "The magnetic order is undecided, since the lowest states are too close to rank with confidence.", "The gap depends on the order: in r²SCAN+U+rVV10 and on the same k-points, another state, with opposed spins and no net moment, has a gap that is 0.22 eV wider."]}, "run_times": {"this_property": ["HSE06 single point with band energies, 2 runs (12 atoms, 24 k-points, bands at 3 k-points, spin-polarised): 52 to 67 s each on 16 vCPUs (Intel Xeon).", "PBEsol+U single point, 2 runs (12 atoms, 9 k-points, spin-polarised): 7 to 8 s each on 4 vCPUs (Intel Xeon).", "PBEsol+U search for the lowest filling of the orbitals (12 atoms, 9 k-points, spin-polarised, light settings): 7 s on 4 vCPUs (Intel Xeon).", "r²SCAN+U+rVV10 single point with independent-particle optics (12 atoms, 150 k-points, 75-point k-mesh for the optics, 129 bands, k·p interpolation between the k-points, spin-polarised): 55 s on 16 vCPUs (Intel Xeon).", "r²SCAN+U+rVV10 single point with independent-particle optics (12 atoms, 150 k-points, 1 k-point for the optics, 29 empty bands, spin-polarised): 48 s on 16 vCPUs (Intel Xeon).", "Together these used 61 vCPU-minutes."]}}